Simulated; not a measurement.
{"formula": "SrMg2N2", "space_group": "P-3m1", "property": "point defect", "of": {"defect": "Al on Mg's site"}, "method": {"name": "DD-RSH-CAM supercell at one k-point, with the atoms held where r²SCAN left them after a search in PBEsol, and corrected for its size", "program": "VASP 6.6.1, with our DFT code for the band gap and the permittivities, and pydefect 0.10.1 for the correction", "known_error": "Seventeen donors' levels were 0.19 eV from measured ones on average, but the six deeper than 0.1 eV were 0.4 off and the worst 1.7."}, "notes": ["Charges from +1 to −1 were calculated, in a supercell of 60 atoms whose images lie 9.6 Å apart. There, at one mean-value k-point, away from Γ, VASP relaxed eight defect structures with PBEsol, and then, with r²SCAN, the best at each charge that the defect held. A relaxation stops, often at its first step in the second functional, once it is predicted to gain under 4 meV more in the first or 8 meV in the second, and that gain is counted. One that runs out of steps may have up to 50 meV left. The size correction (after Kumagai and Oba) uses a static permittivity of 14.4 to 19.1 by axis.", "Only the nearest neighbours are listed, so longer bonds may be left out.", "A shallow level's depth isn't the hybrid's own, since the model takes its mass and permittivity from the study in r²SCAN.", "The remaining notes are on the crystal's structure and ground state.", "The gap in r²SCAN is typically 20 to 30% too narrow, by our tests."], "caution": "Some of these results are doubtful; see the notes after them.", "values": {"host_band_gap_eV": 3.33, "stable_charges": [1, 0], "transition_levels": [{"charges": "+1/0", "above_valence_band_eV": 3.32, "below_conduction_band_eV": 0.01, "kind": "shallow donor"}]}, "structure": {"cell": {"a": 3.612, "c": 6.346}, "sites": [["Sr", "1a", 0, 0, 0], ["Mg", "2d", "1/3", "2/3", 0.3694], ["N", "2d", "1/3", "2/3", 0.7195]], "relaxed_in": "r²SCAN", "starting_structure": "a calculated one from the Materials Project"}, "ground_state": {"method": "r²SCAN", "program": "our DFT code", "energy_above_hull_meV_per_atom": 0, "magnetic_order": "none"}, "notes_on_the_results": {"notes": ["VASP then ran DD-RSH-CAM on two of the defect's structures and on the perfect cell, with the atoms held. Those are the states that were stable in r²SCAN or might become so, and the hybrid hasn't tested any other charge. The valence-band top is the perfect cell's highest level, moved by r²SCAN's step from its k-point to the true top, and the gap of 3.3 eV is DD-RSH-CAM's by our DFT code. DD-RSH-CAM's share of exact exchange falls from 100% at short range to 19% at long range, which is the inverse of the crystal's electronic permittivity, and is half way between at 0.4 Å.", "As the Fermi level rises through the gap, the defect's charge goes from +1 to 0. (+1/0) is shallow: no deeper state of its electron was found, and a hydrogen-like model with a calculated band mass of 0.24 free-electron masses binds it by roughly 0.013 eV. No negative state was found to be stable in the gap.", "Counting from the valence-band top, the study from r²SCAN's energies, in HSE06's gap of 2.9 eV, has (+1/0) shallow, about 0.013 eV from the conduction-band bottom by a hydrogen-like model.", "At a charge of +1, it has 4 N at 1.99 Å, where Mg had 4 N at 2.16 to 2.22 Å.", "In DD-RSH-CAM some of the charge is in a band at a charge of 0, so that state is left out.", "At a charge of −1 the extra electrons spread widely from each of the search's usual starting structures that settled in PBEsol, whose conduction band lies too low. So four distorted starting structures were relaxed again at a k-point where that band lies 0.12 eV higher. None gave a settled structure with those electrons localised in the gap. A DX centre isn't ruled out.", "These further numbers aren't settled. A state at a charge of 0 isn't counted, since some of the charge is in a band. If it is counted, then by DD-RSH-CAM's own states, at +1 and 0, (+1/0) lies 0.33 eV inside the conduction band. The energy of so spread an electron depends on the cell. At its one k-point, the perfect crystal's lowest empty level lies 0.90 eV above the conduction-band bottom, and the electron gains up to 0.35 eV by exchange with itself."]}, "run_times": {"this_property": ["Our DFT code, r²SCAN DFPT permittivity and Born charges with their ground state (5 atoms, 243 k-points, further k-points of its own for the field's response): 14 s on 4 vCPUs (AMD EPYC).", "Our DFT code, RPA@r²SCAN dielectric matrix at one q-point with its ground state (5 atoms, 9 k-points, 643 empty bands, 150 eV screening cutoff): 5 s on 4 vCPUs (AMD EPYC).", "Our DFT code, DD-RSH-CAM single point (5 atoms, 196 k-points): 11 s on 16 vCPUs (AMD EPYC).", "Our DFT code, DD-RSH-CAM's screened stand-in single point with band energies (5 atoms, 196 k-points, bands at 3 k-points): 21 s on 16 vCPUs (AMD EPYC).", "Our DFT code, r²SCAN single point (5 atoms, 196 k-points): 7 s on 4 vCPUs (Intel Xeon).", "Our DFT code, HSE06 single point with band energies (5 atoms, 196 k-points, bands at 3 k-points): 18 s on 16 vCPUs (AMD EPYC).", "Our DFT code, r²SCAN single point with band energies (5 atoms, 288 k-points, bands at 4 k-points): 7 s on 4 vCPUs (Intel Xeon).", "Our DFT code, r²SCAN DFPT Γ-point phonons, permittivity and Born charges with their ground state (5 atoms, 243 k-points, further k-points of its own for the field's response): 26 s on 4 vCPUs (AMD EPYC).", "pydefect, finite-size charge corrections, 8 runs: 2 s each on 4 vCPUs (AMD EPYC), summing to 16 s.", "Its runs, timed or not, include those on the perfect crystal, and the semilocal search for the defect's structures."]}}